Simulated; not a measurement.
{"formula": "WRh6Pt2", "space_group": "C2/m", "property": "electric field gradients and quadrupole couplings", "method": {"name": "r²SCAN", "program": "dft", "known_error": "These runs use's own PAW data, which differ from the ground state's."}, "notes": ["The gradients are for atoms at rest. Vzz is the tensor's principal value of largest size. A site's number counts its element's sites in the structure's order.", "Spin–orbit coupling is left out, which can move the gradients at and beside W and Pt. In our tests it moved some heavy elements' by next to nothing, and Bi's in Bi₂Se₃ by over half.", "We haven't compared a gradient at W and Pt with measurement, so the known error doesn't cover it."], "caution": "Some of these results are doubtful; see the notes after them.", "structure": {"cell": {"a": 8.589, "b": 3.852, "c": 8.144, "beta": 108.09}, "sites": [["W", "2a", 0, 0, 0], ["Rh", "4i", 0.0007, 0, 0.3298], ["Rh", "4i", 0.3351, 0, 0.1106], ["Rh", "4i", 0.3384, 0, 0.449], ["Pt", "4i", 0.3357, 0, 0.7789]], "relaxed_in": "r²SCAN", "starting_structure": "a calculated one from the Alexandria database"}, "values": {"sites": {"W": {"Vzz_1e21_V_per_m2": 2.26, "asymmetry": 0.15}, "Rh1": {"Vzz_1e21_V_per_m2": -1.08, "asymmetry": 0.11}, "Rh2": {"Vzz_1e21_V_per_m2": 0.98, "asymmetry": 0.94}, "Rh3": {"Vzz_1e21_V_per_m2": 0.72, "asymmetry": 0.89}, "Pt": {"Vzz_1e21_V_per_m2": -2.43, "asymmetry": 0.21, "Vzz_axis": "at 48° to its shortest bond (to Rh)"}}}, "ground_state": {"method": "r²SCAN", "program": "dft", "energy_above_hull_meV_per_atom": 29, "magnetic_order": "none"}, "notes_on_the_results": {"notes": ["By Löwdin's projections in the DFT code, Pt's d orbitals hold 8.84 electrons, and dxy + dx²−y² − (dxz + dyz)/2 − dz² is 0.00, with z along the axis of Vzz. These counts move charge from anions to cations, so they compare only between sites with like neighbours, and to about 0.03 electron. A positive imbalance makes Vzz more positive, but uneven p orbitals, which aren't counted, often outweigh it.", "The gradient at Pt is what is left of large parts that cancel.", "At W, Rh1, Rh2 and Rh3, a coarser mesh of k-points may change the gradient by up to a quarter, or by 0.04 × 10²¹ V/m² where it is small.", "Where the asymmetry is near 1, Vzz's sign and axis say little."]}, "run_times": {"this_property": ["r²SCAN single point with electric field gradients (9 atoms, 3,456 k-points): 88 s on 16 vCPUs (Intel Xeon).", "r²SCAN single point with electric field gradients on a coarser k-mesh as a check (9 atoms, 1,512 k-points): 2.6 min on 4 vCPUs (Intel Xeon).", "r²SCAN single point (9 atoms, 675 k-points): 23 s on 16 vCPUs (AMD EPYC).", "Together these used 40 vCPU-minutes."]}}